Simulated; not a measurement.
{"formula": "Sb5O6(PO4)", "space_group": "P2_12_12_1", "property": "large polarons", "method": {"name": "r²SCAN, by Fröhlich's model and Feynman's solution of it, from the band masses, the Born charges and the vibrations at Γ", "program": "dft", "known_error": "In our tests on six simple semiconductors and halides, the electrons' coupling lay within 20% of the value that follows from measurements in five (listed by Devreese, arXiv:cond-mat/0004497) and was half of it in CuCl (whose measured phonon we took from memory), and holes, edges of d or f bands and compounds of Pb, Bi or Po weren't tested."}, "notes": ["Spin–orbit coupling is left out. Where an edge is made of the levels of Sb, other than s levels, it can change that carrier's mass severalfold, and the other values change with the mass.", "Masses are in electron masses, at the polar phonons' energy from each band edge, and α is the Fröhlich coupling. The model leaves out short-range forces, which can trap a carrier whatever its α.", "Here k is in the reciprocal vectors of the cell that is given.", "The remaining notes are on the crystal's structure and ground state.", "The gap in r²SCAN is typically 20 to 30% too narrow, by our tests."], "values": {"electron_frohlich_coupling": null, "electron_polaron_binding_meV": null, "electron_polaron_mass_m_e": null, "hole_frohlich_coupling": null, "hole_polaron_binding_meV": null, "hole_polaron_mass_m_e": null, "mean_longitudinal_polar_phonon_meV": 44}, "structure": {"cell": {"a": 6.838, "b": 7.187, "c": 20.028}, "sites": [["Sb", "4a", 0.0903, 0.2305, 0.1456], ["Sb", "4a", 0.0915, 0.4957, 0.8047], ["Sb", "4a", 0.1092, 0.5339, 0.5004], ["Sb", "4a", 0.1244, 0.7232, 0.1886], ["Sb", "4a", 0.1493, 0.979, 0.8393], ["P", "4a", 0.0967, 0.0952, 0.5271], ["O", "4a", 0.0323, 0.9803, 0.3434], ["O", "4a", 0.0674, 0.6308, 0.2803], ["O", "4a", 0.0668, 0.1767, 0.5973], ["O", "4a", 0.0764, 0.4707, 0.9944], ["O", "4a", 0.1127, 0.2611, 0.4757], ["O", "4a", 0.1215, 0.6288, 0.4099], ["O", "4a", 0.1546, 0.09, 0.7463], ["O", "4a", 0.1502, 0.454, 0.7025], ["O", "4a", 0.2166, 0.0222, 0.0222], ["O", "4a", 0.2256, 0.737, 0.7999]], "relaxed_in": "r²SCAN", "starting_structure": "a measured one from the Crystallography Open Database"}, "ground_state": {"method": "r²SCAN", "program": "dft", "energy_above_hull_meV_per_atom": 6, "magnetic_order": "none"}, "notes_on_the_results": {"notes": ["ε∞ is 4.43 and ε₀ is 20.9, and 1/ε∞ − 1/ε₀, as a mean over directions, is 0.176. The longitudinal polar modes that screen most lie between 14 and 124 meV. One mean stands for them only roughly.", "Electrons, at the zone-boundary point k = (0, 0, 0.5): the conductivity mass is 0.92, and α uses ⟨√m⟩² = 2.1, over 2 bands. Summed over the polar modes, α is 4.93, and with a mean phonon of 44 meV the length √(ħ/2mω) is 6.4 Å. The polaron is bound by 232 meV, and its mass is 6.8. With the band's anisotropy, the coupling is taken to add to the polaron's mass as α = 6.11 would in a round band. The bands' mixing, which is left out, would make the polaron heavier. By direction and band, the masses run from about 0.55 to 43 or more, so one mass stands for them only roughly. The polaron's mass is unsure, since at so strong a coupling it rises steeply with any error in α, and the carrier may trap itself. None of these numbers for the electrons counts as a value, since in r²SCAN another valley at a point near k = (0.36, 0, 0), or a flat stretch of the band, lies within 0.05 eV of their edge, and the model leaves that out.", "Holes, at the zone-boundary point k = (0.5, 0, 0): the conductivity mass is 1.5, and α uses ⟨√m⟩² = 15, over 2 bands. Summed over the polar modes, α is 12.81, and with a mean phonon of 44 meV the length √(ħ/2mω) is 2.4 Å. The polaron is bound by 894 meV, and its mass is 49. With the band's anisotropy, the coupling is taken to add to the polaron's mass as α = 8.06 would in a round band. The bands' mixing, which is left out, would make the polaron heavier. By direction and band, the masses run from about 5.9 to 47 or more, so one mass stands for them only roughly. The polaron's binding and mass are unsure, since so strongly coupled a carrier may well trap itself and hop, which a large polaron's model doesn't describe. None of these numbers for the holes counts as a value, since in some directions their band turns back short of the energy at which its mass is fitted, which can make the conductivity mass several times too light, and since in r²SCAN another valley at a point near k = (0, 0, 0.13), or a flat stretch of the band, lies within 0.05 eV of their edge, and the model leaves that out."]}, "run_times": {"this_property": ["r²SCAN DFPT Γ-point phonons, permittivity and Born charges with their ground state (64 atoms, 12 k-points, further k-points of its own for the field's response): 16 s on one H100 GPU.", "r²SCAN single point with band energies, 6 runs (64 atoms, 12 k-points): from 30 s (bands at 7 k-points) to 2.9 min (bands at 56 k-points) on 16 vCPUs (Intel Xeon), summing to 7.7 min.", "Together these used 2.1 vCPU-hours and 16 s of an H100."]}}